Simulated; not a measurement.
{"formula": "Li2AgSn2", "space_group": "I4_1/amd", "property": "Seebeck coefficient against doping and temperature", "of": {"carriers": "holes"}, "method": {"name": "Boltzmann equation at a constant relaxation time, on HSE06's bands with spin–orbit coupling, as our own script fitted them to its levels and r²SCAN's", "program": "The DFT code and BoltzTraP2 26.3.1", "known_error": "In our tests on five undoped semimetals at 300 K, it had the wrong sign in two, and missed the measured coefficients by 8 to 79 μV/K, while it gave another, Fe₂VAl, a false gap of about 1 eV. In later tests with the DFT code on ScAs and WSi₂, whose bands overlap by over 1 eV, it had the right signs, and missed their small coefficients by up to 7 μV/K. Our only test on a doped crystal whose bands overlap by over 0.1 eV in r²SCAN was Cu₃SbSe₄, which is really a semiconductor, and there it missed measured coefficients by up to 370 μV/K."}, "notes": ["Each mass is that of one parabolic band with as many holes and the same conductivity or Seebeck coefficient. Those are of the holes alone, and count the undoped crystal's own among them.", "The values without an axis are for grains of all orientations side by side.", "While one sign of carrier conducts, the coefficient depends on how the relaxation time changes with energy, and not on its length. The second set of values has scattering in proportion to the density of states, which in doped crystals missed measurements by more, nearly always falling short, and sometimes had the wrong sign. Among undoped semimetals it had the measured sign in CoSi, NbP, NbAs, TaAs and ScAs, but on r²SCAN's bands not in Fe₂VAl.", "Doping only moves the Fermi level in the static crystal's bands, which is crude at 10²¹ per cm³. Phonon drag and polarons are left out, and whether the crystal can be so doped or so heated isn't calculated."], "caution": "Some of these results are doubtful; see the notes after them.", "structure": {"origin_choice": 2, "cell": {"a": 4.57, "c": 20.14}, "sites": [["Li", "8e", 0, 0.25, 0.0502], ["Ag", "4a", 0, 0.75, 0.125], ["Sn", "8e", 0, 0.25, 0.2035]], "relaxed_in": "r²SCAN", "starting_structure": "a calculated one from the Materials Project"}, "values": {"seebeck_coefficient_microvolt_per_K": null}, "ground_state": {"method": "r²SCAN", "program": "dft", "energy_above_hull_meV_per_atom": 0, "magnetic_order": "none"}, "notes_on_the_results": {"notes": ["The interpolation puts a band edge 49 meV beyond every calculated level, which is more than our check allows. So the figures are only a guide, and aren't counted as this crystal's values.", "The bands are r²SCAN's, corrected by a fit to HSE06's own levels at 36 k-points. Near the edges the fit misses a point that is left out of it by about 6 meV, on average.", "The bands have an overlap of 3.80 eV, against an overlap of 3.50 eV in r²SCAN with spin–orbit coupling. A narrow gap or an overlap can change much with the method, and these results with it.", "Within 0.3 eV of their top, the valence bands have maxima at a point near k = (0, 0, 0.21) (2 valleys). Here k is in the reciprocal axes of the conventional cell. Valleys with a barrier of under 15 meV between them count as one.", "BoltzTraP2 interpolated the bands from 697 k-points that symmetry leaves distinct, and misses further points in and around the overlap by about 10 meV.", "If the real crystal has a gap, even HSE06 may leave it too narrow or closed, since the structure was relaxed without one, which can move the bonds that set it.", "The undoped crystal's own electrons and holes change the coefficient by 10 μV/K or more up to 10²¹ per cm³ at 300 K, up to 10²¹ at 600 K and up to 10²¹ at 900 K, and the second set's often at heavier doping and lower temperature too. Those values hang on the overlap, and on giving electrons and holes the same relaxation time.", "The undoped values hang on the overlap, and the coefficient above all on the assumption that electrons and holes have the same relaxation time. At 300, 600 and 900 K the two sets disagree even in its sign, so the bands alone don't settle it.", "The highest power factor is sought among the dopings of 10¹⁷ to 10²¹ per cm³ that give the coefficient the carriers' own sign, and leave the Fermi level within 0.5 eV of the overlap. At 600 and 900 K it is still rising at one of those limits. At 300, 600 and 900 K its coefficient is under 100 μV/K in size, so the carriers' own conduction of heat would leave a poor thermoelectric."]}, "run_times": {"this_property": ["r²SCAN+SOC single point with band energies, 11 runs (10 atoms, 243 k-points): from 10 s (bands at 4 k-points) to 34 s (bands at 126 k-points) on 16 vCPUs (AMD EPYC), summing to 3.9 min.", "Gaussian-process model of a hybrid's correction to the bands, 3 runs: 1 to 2 s each on 4 vCPUs (Intel Xeon), summing to 4 s.", "HSE06+SOC single point with band energies, 2 runs (10 atoms, 25 k-points, light settings): 70 s (bands at 12 k-points) and 78 s (bands at 18 k-points) on 16 vCPUs (AMD EPYC).", "BoltzTraP2, band interpolation and Boltzmann transport (10 atoms, 12 bands, 697 irreducible k-points): 18 s on 4 vCPUs (Intel Xeon).", "BoltzTraP2, band interpolation and search for valleys (10 atoms, 12 bands, 697 irreducible k-points): 14 s on 4 vCPUs (Intel Xeon).", "Together these used 1.7 vCPU-hours."]}}